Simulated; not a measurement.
{"formula": "MgPd4Ag", "space_group": "Cmmm", "property": "optical response and colour of a metal", "method": {"name": "r²SCAN", "program": "dft", "known_error": "In our tests on 21 metals, its reflectance near 633 nm missed the measured one by 4 percentage points in the median, but by 19 to 28 in copper, TiN and AuAl₂, and in an earlier test by 38 in VN."}, "notes": ["The spectrum is that of independent particles, without local fields or spin–orbit coupling. The free electrons' damping isn't calculated, but taken as 0.1 eV. The transitions between bands are smeared by 0.1 eV, and their lifetimes, which would smooth peaks and dips, are left out.", "A reflectance is a flat surface's at normal incidence, and the colour is that of its mirror reflection in daylight. They and ε are means over polarisations. The film is free-standing and has that mean ε, and the sunlight is AM1.5G. The sphere is far smaller than the wavelength, and a value for a range is a mean over photon energy.", "The lowest plasmon is taken as the first energy at which ε₁ rises through zero with an ε₂ under 2, or under 5 if that zero is sharp."], "values": {"unscreened_plasma_energy_of_free_electrons_eV": 5.55, "least_unscreened_plasma_energy_over_polarisations_eV": 5.21, "polarisation_of_plasmon_and_onset": "along a", "lowest_plasmon_eV": null, "interband_onset_eV": null, "reflectance_percent": {"450 nm": 54, "550 nm": 59, "633 nm": 62, "650 nm": 63}, "permittivity_at_633_nm": {"ε1": -7.4, "ε2": 16}, "interband_ε2": {"0.5 eV": 63, "0.75 eV": 37, "1 eV": 31, "1.25 eV": 24, "1.5 eV": 20, "2 eV": 16, "3 eV": 9.2, "5 eV": 4.9}, "plasmonic_quality_−ε1/ε2_at_633_nm": 0.46, "colour_CIELAB": {"L*": 82, "a*": 0, "b*": 5, "C*": 5}, "sunlight_absorbed_by_an_opaque_piece_percent": 34, "daylight_through_a_10_nm_film_percent": 29, "width_of_hyperbolic_range_eV": 0.0, "absorption_of_a_small_sphere_in_water_um2_per_um3": {"400 to 700 nm": 22, "700 to 1350 nm": 5.0}, "mean_interband_ε2_from_800_to_2500_nm": 32}, "structure": {"cell": {"a": 3.988, "b": 11.664, "c": 3.982}, "sites": [["Mg", "2a", 0, 0, 0], ["Pd", "4i", 0, 0.3334, 0], ["Pd", "4j", 0, 0.1668, 0.5], ["Ag", "2c", 0.5, 0, 0.5]], "relaxed_in": "r²SCAN", "starting_structure": "a calculated one from the Alexandria database"}, "ground_state": {"method": "r²SCAN", "program": "dft", "energy_above_hull_meV_per_atom": 30, "magnetic_order": "none"}, "notes_on_the_results": {"notes": ["The free electrons' plasma energy is 5.55 eV (5.9 along a, 5.2 along b and 5.5 along c). The plasmon is given for light polarised along a, where the crystal conducts best. That polarisation's ε₁ first rises through zero at 6.77 eV, but with an ε₂ of 2.3 that is too damped to count as a plasmon. With such a loss a zero counts only if its width is under a fifth of its energy, and this one's width is 2.33 eV. That polarisation has no plasmon up to 24 eV. By axis, the lowest plasmons are: none under 8 eV (a zero at 6.77 eV is too damped) along a, 7.29 eV along b and none under 8 eV (a zero at 6.74 eV is too damped) along c.", "For light polarised along a, the ε₂ of the transitions between bands is already over 1 at 0.3 eV, the lowest energy that is looked at, so no onset is given.", "At 633 nm, depending on the polarisation, it reflects 64% along a, 59% along b and 64% along c, a contrast of 5 points.", "The absorption of a small sphere of it in water has no strong, clear peak between 0.5 and 5 eV, but rises to 102 μm² per μm³ by 5 eV. The sphere's plasmon needs ε₁ near −3.5 and a small ε₂.", "From 6.75 eV to 7.28 eV, ε₁ is negative for one polarisation and positive for another. But to count as hyperbolic it has to be larger in size than ε₂ in both, and no such range is 0.05 eV wide. Within that stretch it comes nearest at 6.98 eV, where ε is 0.36 + 2.4i along a, −0.35 + 2.1i along b and 0.40 + 2.4i along c."]}, "run_times": {"this_property": ["r²SCAN single point with independent-particle optics (6 atoms, 648 k-points, 324-point k-mesh for the optics, 101 bands, k·p interpolation between the k-points): 67 s on 4 vCPUs (AMD EPYC)."]}}